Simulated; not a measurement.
{"formula": "Sr2Pd4CuGe3", "space_group": "P-4m2", "property": "relaxed structure and formation energy", "method": {"name": "r²SCAN", "program": "dft", "known_error": "On alloys and other crystals with few anions or none in our tests, it missed measured formation enthalpies by 0.05 eV per atom and volumes by 1.5% on average. Its competing phases and elements may have used any of our builds. Put on one zero, their energies agreed within 0.13 meV per atom in nine of ten, but about one magnetic run in fifty ended in another state."}, "notes": ["A learned potential took the relaxation's first steps, and DFT finished it. No distortion of lower symmetry was looked for, except any that an order of spins or orbitals brings, so the crystal may be unstable against one.", "The hull is built from a list of measured and predicted phases of these elements, in the same method. Most of those were relaxed by a learned potential and then loosely by DFT, which in a few left the potential's cell as it was.", "In our tests the cohesive energies of 22 transition metals missed by 0.4 eV per atom on average, and a compound carries its elements' errors in proportion.", "The states at the Fermi level are averaged over about 0.1 eV.", "A label such as Pd1 counts that element's sites, in the structure's order.", "The formation energy is relative to fcc Sr (ferromagnetic in r²SCAN, unlike the real metal; the moments lower that metal by about 8 meV per Sr atom), fcc Pd (ferromagnetic in r²SCAN, unlike the real metal; the moments lower that metal by about 10 meV per Pd atom), fcc Cu and diamond Ge.", "Our list of phases has no other structure of this formula, so none was compared."], "structure": {"cell": {"a": 4.377, "c": 10.137}, "sites": [["Sr", "2g", 0, 0.5, 0.2561], ["Pd", "1a", 0, 0, 0], ["Pd", "1b", 0.5, 0.5, 0], ["Pd", "2g", 0, 0.5, 0.6272], ["Cu", "1c", 0.5, 0.5, 0.5], ["Ge", "1d", 0, 0, 0.5], ["Ge", "2g", 0, 0.5, 0.8752]], "relaxed_in": "r²SCAN", "before_relaxation": {"source": "a calculated one from the Alexandria database", "space_group": "P-4m2", "cell": {"a": 4.442, "c": 10.156}, "sites": [["Sr", "2g", 0, 0.5, 0.2557], ["Pd", "1a", 0, 0, 0], ["Pd", "1b", 0.5, 0.5, 0], ["Pd", "2g", 0, 0.5, 0.6282], ["Cu", "1c", 0.5, 0.5, 0.5], ["Ge", "1d", 0, 0, 0.5], ["Ge", "2g", 0, 0.5, 0.8769]]}}, "values": {"formation_energy_eV_per_atom": -0.642, "energy_above_hull_meV_per_atom": 18, "cohesive_energy_eV_per_atom": 4.19, "band_gap_eV": 0.0, "states_at_fermi_level_per_eV_per_atom": 0.47, "unenhanced_sommerfeld_coefficient_mJ_per_K2_per_mol_of_atoms": 1.11, "density_g_per_cm3": 7.54, "volume_Å3_per_atom": 19.42, "magnetic_order": "none", "dimensions_of_bonding": 3, "is_polar": false, "nearest_neighbours_Å": {"Pd–Ge": 2.51, "Pd–Cu": 2.54, "Sr–Cu": 3.3}, "neighbours": {"Sr": "2 Cu at 3.30 Å, 6 Ge (2 at 3.30 and 4 at 3.37 Å) and 8 Pd (4 at 3.31 and 4 at 3.40 Å) [1 more Ge at 3.86 Å]", "Pd1 and Pd2": "4 Ge at 2.53 Å, 4 Pd at 3.10 Å and 4 Sr at 3.40 Å", "Pd3": "3 Ge (1 at 2.51 and 2 at 2.54 Å), 2 Cu at 2.54 Å and 4 Sr at 3.31 Å", "Cu": "4 Pd at 2.54 Å, 4 Ge at 3.10 Å and 4 Sr at 3.30 Å", "Ge1": "4 Pd at 2.54 Å, 4 Cu at 3.10 Å and 4 Sr at 3.30 Å [distorted cuboctahedron]", "Ge2": "5 Pd (1 at 2.51 and 4 at 2.53 Å) and 4 Sr at 3.37 Å [1 more Sr at 3.86 Å]"}, "shortest_distances_of_other_pairs_Å": {"Ge–Ge": 4.0}, "lowest_mixture_of_other_formulas": [{"formula": "SrPd2Ge2", "space_group": "I4/mmm", "share_of_atoms": 0.375, "formation_energy_eV_per_atom": -0.731, "structure_is_from": "the Materials Project"}, {"formula": "Sr3Pd4Ge4", "space_group": "Immm", "share_of_atoms": 0.275, "formation_energy_eV_per_atom": -0.773, "structure_is_from": "OQMD"}, {"formula": "SrPd3Ge", "space_group": "I4_1md", "share_of_atoms": 0.25, "formation_energy_eV_per_atom": -0.696, "structure_is_by_analogy": true}, {"formula": "Cu", "share_of_atoms": 0.1}], "energy_above_that_mixture_meV_per_atom": 18}, "notes_on_the_results": {"notes": ["No lower state came from starting with parallel spins."]}, "run_times": {"relaxation_and_ground_state": ["The learned potential PET-MAD, first guess at the structure, which DFT may not use (10 atoms): 17 s on 4 vCPUs (AMD EPYC).", "r²SCAN single point, 5 runs (10 atoms): from 16 s (192 k-points, light settings) to 31 s (432 k-points) on 4 vCPUs (AMD EPYC), summing to 1.8 min.", "r²SCAN relaxation (10 atoms, 196 k-points, 5 steps): 33 s on 4 vCPUs (AMD EPYC).", "r²SCAN single point with band energies (10 atoms, 256 k-points, bands at 115 k-points): 15 s on 16 vCPUs (AMD EPYC).", "Together these used 15 vCPU-minutes."]}}